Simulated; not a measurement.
{"series": "One O atom in each repeat of the asymmetric 52.2° boundary (3 -4 0)/(2 -11 10) (Σ75) of Cu (fcc)", "what_changes": "its site, of which the three lowest are chosen and the rest sampled", "about": "These values are gathered from the members' own records, and the series may have further members that aren't given here. A pair of members is compared in the methods that have both. The methods disagree on it if two put it in opposite orders, each by more than any stated margin, and it's otherwise too close to tell if one is within that margin. Signs are counted likewise. A percentage is null where the mean size is within the margin. Agreement between methods doesn't show that they're right.", "quantities": [{"quantity": "the added specific resistance at 300 K, in fΩ m²", "methods_and_checks": ["Plane-wave DFT, of one flat boundary in a small repeat, which r²SCAN relaxed from learned potentials' proposals. Clean, it has about 0.2 fΩ m² in r²SCAN. A resistance is from the Landauer transmission, and leaves out the perfect crystals' ballistic one. We found no usable measurement of what a known amount of an impurity adds to a boundary's resistance. On elemental metals' clean boundaries this method missed its lab check, as in earlier studies, since real polycrystals resisted up to several times as much. These energies haven't been compared with measurements."], "members": [{"member": "number 1 of a learned potential's 96 sites", "note": "Atoms in the middle between the two boundaries lie up to 0.2 Å from the crystal's sites, so the junction is strained where it meets the perfect crystals, and a longer cell may give other values. In LAK: a crystal's potential in the slab strays from its bulk's by over 0.15 eV somewhere, so the slab may be too short.", "r²SCAN": 0.084, "PBEsol": 0.082, "LAK": 0.084}, {"member": "number 2 of a learned potential's 96 sites", "r²SCAN": 0.109, "PBEsol": 0.107, "LAK": 0.11}, {"member": "number 3 of a learned potential's 96 sites", "note": "Atoms in the middle between the two boundaries lie up to 0.2 Å from the crystal's sites, so the junction is strained where it meets the perfect crystals, and a longer cell may give other values.", "r²SCAN": 0.12, "PBEsol": 0.118, "LAK": 0.121}, {"member": "number 13 of a learned potential's 96 sites", "note": "Atoms in the middle between the two boundaries lie up to 0.2 Å from the crystal's sites, so the junction is strained where it meets the perfect crystals, and a longer cell may give other values. In r²SCAN and LAK: a crystal's potential in the slab strays from its bulk's by over 0.15 eV somewhere, so the slab may be too short.", "r²SCAN": 0.111, "PBEsol": 0.11, "LAK": 0.112}, {"member": "number 31 of a learned potential's 96 sites", "r²SCAN": 0.105, "PBEsol": 0.104, "LAK": 0.106}, {"member": "number 50 of a learned potential's 96 sites", "r²SCAN": 0.122, "PBEsol": 0.12, "LAK": 0.123}, {"member": "number 69 of a learned potential's 96 sites", "note": "The guest moved by 0.6 Å from the potential's site, and may now be at another of this series. ", "r²SCAN": 0.143, "PBEsol": 0.14, "LAK": 0.145}, {"member": "number 87 of a learned potential's 96 sites", "r²SCAN": 0.112, "PBEsol": 0.111, "LAK": 0.113}], "agreement": {"margin": 0.003, "all methods": {"on_each_member's_sign": {"agree": 8, "disagree": 0}, "on_each_pair's_order": {"agree": 23, "disagree": 0, "too_close_to_tell": 5}}, "PBEsol against r²SCAN": {"on_each_member's_sign": {"agree": 8, "disagree": 0}, "on_each_pair's_order": {"agree": 23, "disagree": 0, "too_close_to_tell": 5}, "mean_difference": -0.00175, "mean_absolute_difference_as_percent_of_the_mean_size": 1.5, "mean_absolute_difference_in_changes_between_members_as_percent_of_their_mean_size": 4.1}, "LAK against r²SCAN": {"on_each_member's_sign": {"agree": 8, "disagree": 0}, "on_each_pair's_order": {"agree": 24, "disagree": 0, "too_close_to_tell": 4}, "mean_difference": 0.001, "mean_absolute_difference_as_percent_of_the_mean_size": 0.9, "mean_absolute_difference_in_changes_between_members_as_percent_of_their_mean_size": 2.6}}}, {"quantity": "the segregation energy from the bulk, in eV for each guest, which favours the boundary if negative", "methods_and_checks": ["Plane-wave DFT, of one flat boundary in a small repeat, which r²SCAN relaxed from learned potentials' proposals. Clean, it has about 0.2 fΩ m² in r²SCAN. A resistance is from the Landauer transmission, and leaves out the perfect crystals' ballistic one. We found no usable measurement of what a known amount of an impurity adds to a boundary's resistance. On elemental metals' clean boundaries this method missed its lab check, as in earlier studies, since real polycrystals resisted up to several times as much. These energies haven't been compared with measurements."], "members": [{"member": "number 1 of a learned potential's 96 sites", "note": "Atoms in the middle between the two boundaries lie up to 0.2 Å from the crystal's sites, so the junction is strained where it meets the perfect crystals, and a longer cell may give other values. In LAK: a crystal's potential in the slab strays from its bulk's by over 0.15 eV somewhere, so the slab may be too short.", "r²SCAN": -1.21, "PBEsol": -1.24, "RPBE": -1.01}, {"member": "number 2 of a learned potential's 96 sites", "r²SCAN": -1.16, "PBEsol": -1.19, "RPBE": -0.98}, {"member": "number 3 of a learned potential's 96 sites", "note": "Atoms in the middle between the two boundaries lie up to 0.2 Å from the crystal's sites, so the junction is strained where it meets the perfect crystals, and a longer cell may give other values.", "r²SCAN": -1.14, "PBEsol": -1.16, "RPBE": -0.96}, {"member": "number 13 of a learned potential's 96 sites", "note": "Atoms in the middle between the two boundaries lie up to 0.2 Å from the crystal's sites, so the junction is strained where it meets the perfect crystals, and a longer cell may give other values. In r²SCAN and LAK: a crystal's potential in the slab strays from its bulk's by over 0.15 eV somewhere, so the slab may be too short.", "r²SCAN": -1.06, "PBEsol": -1.09, "RPBE": -0.88}, {"member": "number 31 of a learned potential's 96 sites", "r²SCAN": -0.81, "PBEsol": -0.87, "RPBE": -0.69}, {"member": "number 50 of a learned potential's 96 sites", "r²SCAN": -0.8, "PBEsol": -0.81, "RPBE": -0.7}, {"member": "number 69 of a learned potential's 96 sites", "note": "The guest moved by 0.6 Å from the potential's site, and may now be at another of this series. ", "r²SCAN": -0.56, "PBEsol": -0.56, "RPBE": -0.46}, {"member": "number 87 of a learned potential's 96 sites", "r²SCAN": -0.23, "PBEsol": -0.22, "RPBE": -0.19}], "agreement": {"margin": 0.1, "all methods": {"on_each_member's_sign": {"agree": 8, "disagree": 0}, "on_each_pair's_order": {"agree": 22, "disagree": 0, "too_close_to_tell": 6}}, "PBEsol against r²SCAN": {"on_each_member's_sign": {"agree": 8, "disagree": 0}, "on_each_pair's_order": {"agree": 22, "disagree": 0, "too_close_to_tell": 6}, "mean_difference": -0.0213, "mean_absolute_difference_as_percent_of_the_mean_size": 2.7, "mean_absolute_difference_in_changes_between_members_as_percent_of_their_mean_size": 6.4}, "RPBE against r²SCAN": {"on_each_member's_sign": {"agree": 8, "disagree": 0}, "on_each_pair's_order": {"agree": 22, "disagree": 0, "too_close_to_tell": 6}, "mean_difference": 0.138, "mean_absolute_difference_as_percent_of_the_mean_size": 15.8, "mean_absolute_difference_in_changes_between_members_as_percent_of_their_mean_size": 16.4}}}]}